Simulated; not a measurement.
{"formula": "C13H23N3O3", "space_group": "P1", "property": "effective masses", "method": {"name": "r²SCAN+rVV10 without spin–orbit coupling or phonons, as the bare bands' conductivity masses, averaged over each edge's carriers at 300 K", "program": "The DFT code and BoltzTraP2 26.3.1"}, "notes": ["A carrier's mass is the harmonic mean over directions.", "The distance to the next band is the least at one k-point, among the states within 0.1 eV of the edge.", "Coordinates of k are in the reciprocal axes of the conventional cell.", "The remaining notes are on the crystal's structure and ground state.", "In a crystal of molecules, the gap in r²SCAN+rVV10 was typically 35 to 45% narrower than by G₀W₀ in our tests."], "caution": "Some of these results are doubtful; see the notes after them.", "structure": {"cell": {"a": 5.677, "b": 7.832, "c": 9.093, "alpha": 115.34, "beta": 98.61, "gamma": 101.73}, "sites": [["C", "1a", 0, 0, 0], ["C", "1a", -0.0052, 0.877, 0.8143], ["C", "1a", 0.0041, 0.5841, 0.5739], ["C", "1a", 0.0489, 0.5724, 0.8385], ["C", "1a", 0.0238, 0.381, 0.5478], ["C", "1a", 0.1586, 0.4216, 0.7233], ["C", "1a", 0.2683, 0.0694, 0.1102], ["C", "1a", 0.417, 0.7599, 0.3295], ["C", "1a", 0.457, 0.0722, 0.5704], ["C", "1a", 0.5303, 0.5959, 0.2416], ["C", "1a", 0.7536, 0.5659, 0.4714], ["C", "1a", 0.8179, 0.8841, 0.0576], ["C", "1a", 0.9204, 0.1815, 0.0166], ["H", "1a", 0.0427, 0.2708, 0.9775], ["H", "1a", 0.1588, 0.6603, 0.5442], ["H", "1a", 0.1645, 0.6602, 0.968], ["H", "1a", 0.1276, 0.2887, 0.7386], ["H", "1a", 0.1247, 0.3228, 0.4541], ["H", "1a", 0.2819, 0.1756, 0.2398], ["H", "1a", 0.3279, 0.9479, 0.1148], ["H", "1a", 0.2822, 0.0125, 0.5921], ["H", "1a", 0.3989, 0.1427, 0.0631], ["H", "1a", 0.359, 0.4869, 0.7474], ["H", "1a", 0.4239, 0.1576, 0.5051], ["H", "1a", 0.3867, 0.4581, 0.2033], ["H", "1a", 0.5943, 0.1704, 0.6914], ["H", "1a", 0.5615, 0.5994, 0.1271], ["H", "1a", 0.6326, 0.8171, -0.032], ["H", "1a", 0.7208, 0.9107, 0.5332], ["H", "1a", 0.7305, 0.137, 0.9387], ["H", "1a", 0.8002, 0.9861, 0.1802], ["H", "1a", 0.8827, 0.7702, 0.0735], ["H", "1a", 0.9253, 0.2732, 0.1481], ["H", "1a", 0.8647, 0.4982, 0.8411], ["H", "1a", 0.8366, 0.278, 0.5064], ["H", "1a", 0.9252, 0.6594, 0.3228], ["O", "1a", 0.201, 0.7439, 0.2621], ["O", "1a", 0.5584, 0.5147, 0.5054], ["O", "1a", 0.9703, 0.9482, 0.7163], ["N", "1a", 0.0222, 0.6944, 0.7552], ["N", "1a", 0.5568, 0.9152, 0.4744], ["N", "1a", 0.759, 0.6042, 0.3407]], "relaxed_in": "r²SCAN+rVV10", "starting_structure": "a measured one from the Crystallography Open Database"}, "values": {"electron_mass_mₑ": 7.8, "electron_masses_by_direction_mₑ": {"at 17° from c": 5.2, "at 25° from [011]": 6.7, "at 12° from the normal to the bc plane": 24}, "electron_density_of_states_mass_mₑ": 8.3, "effective_density_of_conduction_states_at_300_K_per_cm3": 6e+20, "conduction_bottom_at": "zone-boundary point k = (0.5, 0, 0)", "distance_to_the_next_conduction_band_eV": 0.19, "hole_mass_mₑ": 8.2, "hole_masses_by_direction_mₑ": {"at 7° from a": 4.4, "at 15° from c": 9.8, "at 15° from the normal to the ac plane": 27}, "hole_density_of_states_mass_mₑ": 8.5, "effective_density_of_valence_states_at_300_K_per_cm3": 6.2e+20, "valence_top_at": "near k = (0.04, −0.38, 0.6)", "distance_to_the_next_valence_band_eV": 0.03}, "ground_state": {"method": "r²SCAN+rVV10", "program": "dft", "energy_above_hull_meV_per_atom": 111, "magnetic_order": "none"}, "notes_on_the_results": {"notes": ["HSE06 puts the valence top at zone-boundary point k = (0, 0.5, −0.5), so the holes' masses may differ from these.", "The remaining notes are on the crystal's structure and ground state.", "Its volume ends 8% smaller than in the measured structure from which it began. The calculation leaves out thermal and zero-point expansion."], "on_the_method": {"known_error": "We have no test on crystals of molecules or on bands as narrow as its electrons' and holes', whose masses depend strongly on the functional, and whose real carriers often hop as small polarons."}}, "run_times": {"this_property": ["r²SCAN+rVV10 single point with band energies, 5 runs (42 atoms, 36 k-points): from 10 s (bands at 2 k-points) to 39 s (bands at 320 k-points) on 16 vCPUs (AMD EPYC), summing to 2.3 min.", "BoltzTraP2, band interpolation and Boltzmann transport (42 atoms, 7 bands, 360 irreducible k-points): 5 s on 4 vCPUs (AMD EPYC).", "Together these used 37 vCPU-minutes."]}}